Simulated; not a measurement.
{"formula": "Ba2Pd2Sb", "space_group": "C2/c", "property": "Bader charges", "method": {"name": "r²SCAN+rVV10, with Bader's analysis of the density", "program": "our DFT code", "known_error": "In our tests on over 100 crystals, our DFT code's and VASP's mean charges of an element differed by 0.01 e in the median, and by about 0.3 e at most, in perchlorates, where our DFT code's match a calculation with all the electrons."}, "notes": ["A Bader charge is not an oxidation state: in a salt it's usually smaller, and in an alloy it also counts how the atoms share the space.", "Our own script averages the atoms' charges, and gives any maximum of the density on a bond between two like atoms of a non-metal or metalloid to those atoms.", "Electrons between the atoms, as in an electride, count as an atom's unless the density has a maximum there.", "The values leave out spin–orbit coupling."], "structure": {"cell": {"a": 10.391, "b": 6.128, "c": 8.752, "beta": 103.48}, "sites": [["Ba", "8f", 0.1475, 0.1452, 0.1499], ["Pd", "8f", 0.1308, 0.3756, 0.4939], ["Sb", "4e", 0, 0.65, 0.25]], "relaxed_in": "r²SCAN+rVV10", "starting_structure": "a calculated one from the Alexandria database"}, "values": {"mean_charges_e": {"Ba": 1.18, "Pd": -0.8, "Sb": -0.77}, "mean_basin_volumes_Å3": {"Ba": 26.4, "Pd": 25.0, "Sb": 32.6}}, "ground_state": {"method": "r²SCAN+rVV10", "program": "our DFT code", "energy_above_hull_meV_per_atom": 83, "magnetic_order": "none"}, "run_times": {"this_property": ["Our DFT code, r²SCAN+rVV10 single point with Bader charges (10 atoms, 320 k-points): 18 s on 16 vCPUs (AMD EPYC)."]}}